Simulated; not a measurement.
{"layers_of": "PhEt", "formula": "C8H10", "series": "Only the coverage changes.", "abbreviations": {"PhEt": "ethylbenzene, C8H10"}, "face": "Mo(321)", "about": "Part of a network of reactions for the thermal atomic layer deposition of Mo on itself. The slab was cut from the crystal at rev-vdW-DF2's lattice (a = 3.149 Å), and is 8.2 Å thick, with its lowest 45% of atoms held. It has narrow (110) terraces, between close-packed steps. In rev-vdW-DF2's tests of this slab with Cl, CO and an adatom, a finer k-mesh than the energies' moved an energy of adsorption by up to 0.02 eV (0.9%), a wider cell (where the site was the same) by 0.010 eV (0.5%), and more held layers by 0.007 eV (0.4%), where the percentages are of those energies' mean size.", "method": "Plane-wave PAW DFT in our DFT code. rev-vdW-DF2 made the structures and vibrations, from starts that learned potentials proposed, and r²SCAN+rVV10, optB88-vdW and RPBE are single points on those structures. optB88-vdW is close kin to rev-vdW-DF2, so their agreement shows little. RPBE has no dispersion, so it binds large fragments too weakly, to the slab and to each other. A star marks what is adsorbed. Energies are electronic, with no zero-point energy unless they say so. PET-MAD ran with D3 dispersion. The slab is Mo99, with its lowest 45 atoms held, in a cell of 1.67 nm² by 27.5 Å, with a dipole correction. Its k-mesh is 2×2 shifted for structures and 2×2 shifted for energies, which are extrapolated from a Gaussian smearing of 0.2 eV. Each energy had a search for lower electronic states. rev-vdW-DF2's also tested for a magnet, and the other methods have spin only where it found one. Each layer is the lowest that was found with every copy whole and touching the slab, and with no atom of the slab over about 1.8 Å from its site. It has to repeat with the cell, so an order that doesn't fit is missed. Copies may not come within bonding distance, of about 1.25 single bonds, except by metal, Si or B atoms, or as bare P. Nothing here tests a layer against breaking up, or against a compound of the film. The cell holds only a few copies, and some counts can't pack evenly in it. So where the binding jumps, and by how much, depends on the cell as well as on the ligand. ", "known_errors": ["Against 9 binding energies of H, O and small molecules on Ru, Rh and Ir, derived from measurements, the mean absolute error was 0.33 eV (29% of the mean size) in rev-vdW-DF2, 0.49 (43%) in r²SCAN+rVV10, 0.33 (29%) in optB88-vdW and 0.29 (25%) in RPBE. In rev-vdW-DF2, all of them were too strong. RPBE's error is mostly that of NH₃ and two alkanes, which it binds too weakly or not at all. In rev-vdW-DF2, 7 differences between them of over 0.2 eV (0.61 on average) were 25% off, and 100% had the right sign. So rev-vdW-DF2 missed our pass mark (0.2 eV and 25%, with differences under 50% off and 85% right in sign). Trends between faces are barely tested. No measured case had a halogen, a precursor or a large ligand, or was on Mo or a compound.", "Against the 7 densest layers seen in vacuum on Ru and Rh, the mean absolute error was 0.10 of a layer (17% of the mean size) in rev-vdW-DF2, 0.14 (23%) in r²SCAN+rVV10, 0.10 (17%) in optB88-vdW and 0.08 (14%) in RPBE. Ours end where one more molecule binds by under 30 kT, partly at assumed temperatures, and Cl's and Br's were 56% and 31% too dense in rev-vdW-DF2, though slow sticking may limit the measured ones. Against 2 measured falls of binding with coverage on Ru, the mean absolute error was 0.18 eV (41% of the mean size) in rev-vdW-DF2, 0.15 (34%) in r²SCAN+rVV10, 0.18 (40%) in optB88-vdW and 0.07 (16%) in RPBE. So rev-vdW-DF2 met our pass mark (20% in the layers, and 0.2 eV and 50% in the falls). No measured case was of a large ligand, or on Mo or a compound.", "For 42 random fragments and faces, a search twice as long from another seed differed by 0.010 eV a copy on average over 216 counts (4% of their mean change with coverage), and 0.24 at worst, where no atom of the slab had moved by over 0.8 Å. Where one had, it was 0.037 eV a copy on average over 69 counts (11% of their mean change with coverage), and 0.23 at worst.", "In 54 random cases with no spin in the narrower cells, VASP's r²SCAN+rVV10 gave the changes in a copy's mean energy with coverage within 0.011 eV of this program's on average (2.4% of their mean size), and 0.05 eV at worst."], "search": "At each count the learned potential PET-MAD began 64 to 112 relaxations, of ordered and random arrangements and of changes to the lowest. Another learned potential also ranked the lowest, with short anneals. DFT relaxed up to 5 of each count, and a lower one may exist.", "reaction": "PhEt(g) → PhEt*", "how_to_read": "A further copy's energy is the mean for those added since the row before. Structures have z from the clean slab's highest atom, and leave out H. Distances between copies leave out H.", "clean_face_in_rev-vdW-DF2": {"sides_Å": [[13.63, 0.0], [-6.0, 12.24]], "repeats_of_its_smallest_cell": 9, "work_function_eV": 4.46, "highest_atoms_Å": "Mo -0.88 3.43 -2.32; Mo 1.48 4.79 -2.32; Mo -2.70 10.23 -2.32; Mo 3.84 6.15 -2.32; Mo -0.34 11.59 -2.32; Mo 6.21 7.51 -2.32; Mo 8.02 0.71 -2.32; Mo 8.57 8.87 -2.32; Mo 10.39 2.07 -2.32; Mo 10.74 5.07 -1.45; Mo -0.53 6.43 -1.45; Mo -4.72 11.87 -1.45; Mo 1.83 7.79 -1.45; Mo 3.65 0.98 -1.45; Mo 4.19 9.15 -1.45; Mo 6.01 2.35 -1.45; Mo 6.55 10.51 -1.45; Mo 8.37 3.70 -1.45; Mo 12.88 1.24 -0.74; Mo 1.61 2.60 -0.74; Mo -2.57 8.04 -0.74; Mo 3.98 3.96 -0.74; Mo -0.21 9.40 -0.74; Mo 6.34 5.32 -0.74; Mo 2.16 10.76 -0.74; Mo 8.70 6.68 -0.74; Mo 4.52 12.12 -0.74; Mo -0.36 4.25 0.00; Mo 2.00 5.61 0.00; Mo -2.18 11.05 0.00; Mo 4.36 6.97 0.00; Mo 6.18 0.16 0.00; Mo 6.73 8.33 0.00; Mo 8.55 1.52 0.00; Mo -4.54 9.69 0.00; Mo 10.91 2.89 0.00"}, "layers": [{"copies": 1, "per_nm²": 0.6, "each_further_copy_eV": {"rev-vdW-DF2": -2.61, "r²SCAN+rVV10": -2.97, "optB88-vdW": -2.43, "RPBE": -0.94, "range": "2.03 eV, 91% of their mean size (0.54 eV without RPBE)", "signs": "agree"}, "in_rev-vdW-DF2": {"copies_by_their_bonds": {"C to 1 Mo (×2); C to 2 Mo (×4)": 1}, "bonds_to_the_slab_Å": {"C–Mo": "2.24 to 2.65"}, "mean_bader_charge_e": -1.05, "work_function_eV": 4.01, "largest_move_of_a_slab_atom_Å": 0.18, "structure_Å": "C 4.05 8.07 4.53; C 4.00 8.29 3.00; C 4.37 7.03 2.26; C 3.37 6.03 1.98; C 3.74 4.64 1.62; C 5.19 4.35 1.43; C 6.19 5.38 1.65; C 5.74 6.75 1.90"}}, {"copies": 2, "per_nm²": 1.2, "each_further_copy_eV": {"rev-vdW-DF2": -2.61, "r²SCAN+rVV10": -3.0, "optB88-vdW": -2.41, "RPBE": -0.73, "range": "2.27 eV, 104% of their mean size (0.59 eV without RPBE)", "signs": "agree"}, "mean_of_all_copies_eV": {"rev-vdW-DF2": -2.61, "r²SCAN+rVV10": -2.99, "optB88-vdW": -2.42, "RPBE": -0.83}, "in_rev-vdW-DF2": {"copies_by_their_bonds": {"C to 1 Mo (×2); C to 2 Mo (×4)": 1, "C to 1 Mo (×3); C to 2 Mo (×4); H to 1 Mo": 1}, "bonds_to_the_slab_Å": {"C–Mo": "2.23 to 2.64", "H–Mo": "2.10"}, "to_the_nearest_other_copy_Å": "4.15", "mean_bader_charge_e": -1.13, "work_function_eV": 3.6, "largest_move_of_a_slab_atom_Å": 0.2, "structure_Å": "C -0.08 13.58 4.52; C -0.15 13.78 2.99; C 0.22 12.52 2.25; C -0.78 11.50 1.99; C -0.41 10.11 1.63; C 1.03 9.83 1.42; C 2.03 10.86 1.63; C 1.58 12.24 1.88; C 4.14 6.80 3.94; C 4.37 7.58 2.65; C 5.73 7.36 2.01; C 6.11 5.97 1.63; C 7.55 5.68 1.43; C 8.56 6.70 1.64; C 8.12 8.08 1.87; C 6.76 8.34 2.24"}}, {"copies": 3, "per_nm²": 1.8, "each_further_copy_eV": {"rev-vdW-DF2": -2.57, "r²SCAN+rVV10": -2.91, "optB88-vdW": -2.45, "RPBE": -0.73, "range": "2.18 eV, 101% of their mean size (0.46 eV without RPBE)", "signs": "agree"}, "mean_of_all_copies_eV": {"rev-vdW-DF2": -2.6, "r²SCAN+rVV10": -2.96, "optB88-vdW": -2.43, "RPBE": -0.8}, "in_rev-vdW-DF2": {"copies_by_their_bonds": {"C to 1 Mo (×2); C to 2 Mo (×4)": 3}, "bonds_to_the_slab_Å": {"C–Mo": "2.23 to 2.67"}, "to_the_nearest_other_copy_Å": "3.67 to 4.66", "mean_bader_charge_e": -1.16, "work_function_eV": 3.42, "largest_move_of_a_slab_atom_Å": 0.21, "structure_Å": "C 6.43 9.54 4.51; C 6.37 9.73 2.99; C 6.74 8.47 2.25; C 5.76 7.45 2.00; C 6.13 6.06 1.63; C 7.59 5.79 1.42; C 8.57 6.83 1.62; C 8.11 8.21 1.87; C -0.62 5.39 4.52; C -0.68 5.60 3.00; C -0.32 4.33 2.24; C -1.33 3.33 1.99; C -0.97 1.94 1.62; C 0.48 1.64 1.42; C 1.48 2.67 1.63; C 1.04 4.05 1.87; C 0.80 14.83 3.02; C -0.14 13.63 3.10; C 0.25 12.42 2.26; C -0.77 11.43 1.98; C -0.42 10.04 1.61; C 1.02 9.73 1.41; C 2.03 10.75 1.63; C 1.60 12.13 1.89"}}, {"copies": 4, "per_nm²": 2.4, "each_further_copy_eV": {"rev-vdW-DF2": -1.19, "r²SCAN+rVV10": -1.47, "optB88-vdW": -0.82, "RPBE": 1.41, "range": "2.88 eV, 236% of their mean size (0.65 eV without RPBE)", "signs": "differ, but only by RPBE's"}, "mean_of_all_copies_eV": {"rev-vdW-DF2": -2.24, "r²SCAN+rVV10": -2.59, "optB88-vdW": -2.03, "RPBE": -0.25}, "in_rev-vdW-DF2": {"copies_by_their_bonds": {"C to 1 Mo (×2); C to 2 Mo (×4)": 2, "C to 1 Mo (×2); C to 2 Mo (×2); C to 3 Mo; H to 1 Mo (×2)": 1, "C to 1 Mo (×2); C to 3 Mo (×4)": 1}, "bonds_to_the_slab_Å": {"C–Mo": "2.10 to 2.70", "H–Mo": "1.99 to 2.10"}, "to_the_nearest_other_copy_Å": "3.50 to 3.60", "mean_bader_charge_e": -1.34, "work_function_eV": 3.23, "largest_move_of_a_slab_atom_Å": 0.23, "structure_Å": "C 11.03 3.74 4.68; C 10.71 4.06 3.21; C 11.00 2.89 2.31; C 9.99 1.90 2.04; C 10.32 0.52 1.62; C 11.77 0.22 1.39; C 12.78 1.22 1.63; C 12.36 2.60 1.89; C 6.68 9.05 4.68; C 6.55 9.45 3.20; C 6.86 8.29 2.28; C 5.83 7.29 2.02; C 6.18 5.91 1.62; C 7.61 5.62 1.40; C 8.64 6.63 1.62; C 8.21 8.00 1.89; C 4.55 -0.26 4.87; C 4.91 -0.94 3.54; C 4.79 0.03 2.38; C 3.47 0.28 1.85; C 3.31 1.40 0.87; C 4.41 2.40 0.74; C 5.72 2.09 1.31; C 5.87 0.93 2.16; C 0.90 7.11 4.16; C 1.50 6.10 3.17; C 1.29 6.49 1.73; C 2.10 7.57 1.10; C 1.36 8.88 0.86; C -0.06 8.86 1.26; C -0.79 7.65 0.82; C -0.04 6.34 1.09"}}, {"copies": 5, "per_nm²": 3.0, "each_further_copy_eV": {"rev-vdW-DF2": 1.04, "r²SCAN+rVV10": 0.96, "optB88-vdW": 0.58, "RPBE": 2.61, "range": "2.03 eV, 156% of their mean size (0.46 eV without RPBE)", "signs": "agree"}, "mean_of_all_copies_eV": {"rev-vdW-DF2": -1.59, "r²SCAN+rVV10": -1.88, "optB88-vdW": -1.51, "RPBE": 0.33}, "in_rev-vdW-DF2": {"copies_by_their_bonds": {"C to 1 Mo (×4); C to 2 Mo (×2)": 1, "C to 1 Mo (×2); C to 2 Mo (×4)": 1, "C to 1 Mo; C to 2 Mo; H to 1 Mo": 1, "C to 1 Mo (×3); C to 3 Mo (×4); H to 1 Mo (×2)": 1, "no bond to the slab": 1}, "bonds_to_the_slab_Å": {"C–Mo": "2.09 to 2.69", "H–Mo": "2.10 to 2.16"}, "to_the_nearest_other_copy_Å": "3.18 to 3.39", "mean_bader_charge_e": -0.9, "work_function_eV": 3.06, "largest_move_of_a_slab_atom_Å": 0.22, "structure_Å": "C 10.74 7.19 3.89; C 10.86 7.17 2.36; C 9.49 7.07 1.72; C 8.95 5.77 1.55; C 7.54 5.61 1.29; C 6.61 6.62 1.82; C 7.16 7.86 2.28; C 8.52 8.19 1.89; C -0.14 3.42 4.73; C 0.02 4.36 3.52; C -0.14 3.61 2.22; C -1.47 3.04 1.96; C -1.57 1.58 1.73; C -0.39 0.80 1.51; C 0.87 1.46 1.34; C 1.00 2.86 1.72; C 4.22 4.06 3.61; C 5.66 4.09 4.09; C 6.60 3.11 3.42; C 7.98 3.17 3.80; C 8.88 2.25 3.31; C 8.48 1.23 2.39; C 7.08 1.14 2.00; C 6.17 2.13 2.56; C 0.92 7.63 3.40; C 1.61 6.88 2.24; C 2.36 7.78 1.28; C 3.74 8.01 1.75; C 4.49 9.06 1.03; C 3.72 10.34 0.81; C 2.31 10.29 1.25; C 1.61 9.03 0.84; C -2.64 14.28 6.77; C -1.50 13.42 6.24; C -1.82 12.53 5.06; C -3.09 12.44 4.50; C -3.34 11.59 3.41; C -2.30 10.84 2.86; C -1.02 10.92 3.42; C -0.78 11.76 4.50"}}], "denser_layers": "With 6 copies PET-MAD's relaxations left no such layer: a copy rose out of contact with the slab (17 starts); two copies came within bonding distance (15 starts). DFT didn't try that count. Beyond 4 in the cell further copies are unbound against PhEt(g) in every method, so those rows are forced packings. A real layer may saturate well before that.", "whether_the_methods_agree_on_further_copies": {"margin_eV": 0.05, "on_each_member's_sign": {"agree": 4, "disagree": 1}, "on_each_pair's_order": {"agree": 7, "disagree": 0, "too_close_to_tell": 3}}, "run_times": ["a search for a fragment's layers with the learned potential PET-MAD (225 atoms): 5,498 s on 16 vCPUs (AMD EPYC).", "anneals by molecular dynamics, and relaxations with a learned potential, and not DFT, 5 runs (117 to 189 atoms): 48 to 106 s each on one shared H100.", "relaxations with a learned potential, and not DFT, 5 runs (117 to 189 atoms): 1 to 2 s each on one shared H100.", "rev-vdW-DF2 relaxation of a slab in our DFT code, 23 runs (99 to 189 atoms): 82 to 972 s each on 16 vCPUs (AMD EPYC, Intel Xeon).", "rev-vdW-DF2 single point on a slab in our DFT code, with a search for lower electronic states, 7 runs (99 to 189 atoms): 55 to 1,014 s each on 16 vCPUs (AMD EPYC).", "r²SCAN+rVV10 single point on a slab in our DFT code, with a search for lower electronic states, 6 runs (99 to 189 atoms): 239 to 502 s each on 16 vCPUs (AMD EPYC).", "optB88-vdW single point on a slab in our DFT code, with a search for lower electronic states, 6 runs (99 to 189 atoms): 66 to 105 s each on 16 vCPUs (AMD EPYC).", "RPBE single point on a slab in our DFT code, with a search for lower electronic states, 6 runs (99 to 189 atoms): 40 to 64 s each on 16 vCPUs (AMD EPYC)."]}